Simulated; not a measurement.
{"what": "Modifying a surface, as before an etch: added HF, on bare wurtzite ZnO(10-10)", "coverage": "1 HF molecule in the cell, which is 0.7 per nm², or 1/8 for each (1×1) cell of the unreconstructed face", "series": "The coverage changes, through 1, 2, 4, 6, 8 and 12 in the cell.", "method": "Plane-wave PAW DFT in our DFT code, with a smooth cutoff centred on 570 eV, a Γ-centred 2×2 mesh, a dipole correction, and Gaussian smearing of 0.02 eV, extrapolated to zero. Slabs and gases were relaxed in r²SCAN+rVV10. RPBE, rev-vdW-DF2 and HSE06 are single points on the r²SCAN+rVV10 structures and lattice, and of those only rev-vdW-DF2 has dispersion. The cell keeps the untreated lattice, so a modified layer can be strained. Energies have no zero-point, thermal or spin–orbit terms, and none is a barrier. Each slab's energy had a search for lower electronic states, spin-polarised ones included (a lighter one in HSE06). Each gas is the lowest of a few shapes, in each functional's own lowest spin, which needn't be the measured ground state.", "starting_surface": "Zn₆₄O₆₄, over 134.1 Å². The slab was cut from the bulk crystal, with 4 bilayers, of which the lowest 2 are held. Its back is bare and relaxed.", "search": "Basin hopping with short anneals, on the learned potentials PET-MAD-XS and PET-MAD-S (1.6), which have no spin, tried 5,036 structures, with the added atoms on the surface, in its bonds and beneath it. The lowest structures with other added elements were also tried here, first on a learned potential. The surface's own atoms could move, but none was added or lost. A structure didn't count if a molecule had come off (but for a hydride that hydrogen bonds hold), if two like added atoms had bonded, if one lay among the held atoms, or if it stood over 6 Å above the starting top. DFT calculated 16 of them and relaxed 7, with PET-MAD-S choosing the optimiser's steps. The lowest in this cell needn't be the real surface's form, nor one that it can reach.", "known_errors": "This surface's values haven't been checked against measurements. On elemental metals, r²SCAN+rVV10 overbound 14 measured adatoms by a mean 12% of their bonds (0.41 eV), and RPBE erred by 5%. Against nine measured enthalpies of reactions among main-group gases, the bare electronic energies were off by a mean 2% (0.16 eV) in r²SCAN+rVV10, 8% in RPBE, 5% in rev-vdW-DF2 and 2% in HSE06. Against four of tungsten's fluorides, which also lack spin–orbit coupling, r²SCAN+rVV10 overbound by a mean 7% (0.9 eV). Removal energies haven't been checked against measurements, and aren't etch rates. They can jump by several eV between coverages, with how well the hole heals. Of about 1,600 whose remaining atoms another calculation also reached, a fifth were over 10% lower with the rest in its lowest known form. RPBE's removal energies can be far below the others'. In one test each on Si, TiN and HfO₂, relaxing the slabs in RPBE at its own volume raised them by 1, 5 and 19% (up to 0.65 eV), which closed under a fifth of that difference. A second search, twice as hard and from another seed, ended over 0.05 eV a cell above or below the first in 3 of 78 plain overlayers, and in 33 of 76 rebuilt layers. Those 33 differed by a median 3% of the mean reaction energy (0.04 eV), and four by over 10%. On the same structures and one k-point, VASP differed from our DFT code by a mean 0.7% in both 173 reaction energies (0.01 eV) and 100 removal energies (0.03 eV).", "lowest_structure_in_r²SCAN+rVV10": "The added atoms lie on the surface, and break none of its back bonds. Still whole: 0 of the 1 HF.", "reaction_energies_eV (negative is downhill)": [{"reaction": "HF(g) → HF(surface, split or whole)", "mean_from_the_starting_surface": {"r²SCAN+rVV10": -1.54, "RPBE": -1.09, "rev-vdW-DF2": -1.32, "HSE06": -1.33}, "methods_on_its_sign": "they agree"}], "the_modified_layer": {"about": "All in r²SCAN+rVV10, as means over each group. For the surface's own atoms, two numbers are the values before and after the modification. Bonds are judged by distance. A back bond joins two of the starting surface's atoms, other than H and terminal groups, and counts as broken once it's 25% longer or another atom has gone into it. ICOHP (more negative for a stronger covalent bond, and not a bond energy) and the bond order ICOBI come from our DFT code's own, still provisional projection, and compare only between bonds of the same elements. Bader's charges are left out where their basins are in doubt. Löwdin's depend on the projection, and show only trends.", "added_atoms": [{"atoms": "1 F, bonded to 2 Zn", "height_over_those_Å": 1.38, "Bader_charge_e": -0.76, "Löwdin_charge_e": -0.72, "F–Zn": {"length_Å": 2.003, "range_Å": [1.94, 2.07], "ICOHP_eV": -1.49, "ICOBI": 0.18}}, {"atoms": "1 H, bonded to 1 O", "height_over_those_Å": 0.93, "Bader_charge_e": 0.59, "Löwdin_charge_e": 0.42, "H–O": {"length_Å": 0.966, "ICOHP_eV": -9.34, "ICOBI": 0.8}}], "lowest_and_highest_added_atom_over_the_starting_top_Å": [0.91, 1.37], "mean_distance_to_the_nearest_like_added_atom_Å": {"F": 10.39, "H": 10.39}, "the_surface's_atoms": [{"atoms": "1 O, bonded to 1 H of the added atoms", "rise_Å": -0.02, "Bader_charge_e": [-1.24, -1.25], "change_of_Löwdin_charge_e": 0.24, "back_bonds_an_atom": {"before": 3.0, "kept": 3.0}, "kept_back_bonds": {"to": "Zn", "length_Å": [1.885, 2.042], "ICOHP_eV": [-2.56, -1.61], "ICOBI": [0.339, 0.191]}}, {"atoms": "2 Zn, bonded to 1 F of the added atoms", "rise_Å": 0.34, "Bader_charge_e": [1.24, 1.34], "change_of_Löwdin_charge_e": 0.04, "back_bonds_an_atom": {"before": 3.0, "kept": 3.0}, "kept_back_bonds": {"to": "O", "length_Å": [1.888, 1.972], "ICOHP_eV": [-2.41, -1.95], "ICOBI": [0.328, 0.253]}}], "broken_back_bonds_in_the_cell": 0}, "levels_eV": {"about": "The edges are the highest filled and lowest empty levels on the mesh, from the vacuum over the top face. The whole slab's are often states of its untreated back. They are a thin slab's, which may be surface states, and aren't the bulk's ionisation energy or electron affinity.", "edges": {"r²SCAN+rVV10": {"before": {"whole_slab": [-5.91, -4.65]}, "after": {"whole_slab": [-5.97, -4.69]}}, "HSE06": {"before": {"whole_slab": [-6.7, -4.17]}, "after": {"whole_slab": [-6.78, -4.22]}}}, "rise_of_the_vacuum_level_over_the_held_atoms'_potential": {"r²SCAN+rVV10": 0.04, "RPBE": 0.05, "rev-vdW-DF2": 0.04, "HSE06": 0.06}}, "other_structures": {"others_that_r²SCAN+rVV10_relaxed_to_within_0.01_to_0.2_eV_a_cell": 3, "some_with_other_sites_or_bonds (which needn't be the next lowest)": [{"r²SCAN+rVV10_energy_above_this_one_eV_a_cell": 0.02, "added_atoms": "1 F bonded to 1 Zn; 1 H bonded to 1 O. Broken bonds of the surface's own: 0."}, {"r²SCAN+rVV10_energy_above_this_one_eV_a_cell": 0.07, "added_atoms": "1 F bonded to 3 Zn; 1 H bonded to 1 O. Broken bonds of the surface's own: 2. New ones: 1."}]}, "structure": {"about": "Relaxed in r²SCAN+rVV10, in Cartesian Å, and without its 64 deepest atoms.", "cell": [[12.903, 0.0, 0.0], [0.0, 10.392, 0.0], [0.0, 0.0, 29.0]], "added": ["F 9.80 7.63 12.69", "H 11.18 9.93 12.23"], "others": ["O 1.59 9.76 11.35", "Zn 8.25 7.87 11.33", "O 4.83 9.74 11.33", "O 8.08 9.76 11.33", "O 8.08 4.50 11.30", "O 4.85 4.56 11.30", "O 1.61 4.59 11.29", "O 11.28 9.70 11.29", "Zn 11.14 7.64 11.29", "O 11.27 4.63 11.27", "Zn 4.90 7.92 11.01", "Zn 1.61 7.94 11.01", "Zn 4.85 2.75 10.96", "Zn 8.07 2.70 10.96", "Zn 1.61 2.78 10.96", "Zn 11.27 2.83 10.93", "Zn 6.48 5.19 10.53", "Zn 6.46 10.31 10.53", "Zn 3.23 10.36 10.52", "Zn 3.24 5.18 10.49", "O 6.57 7.16 10.49", "Zn 0.01 5.22 10.49", "O 12.83 7.20 10.46", "Zn 9.63 5.20 10.44", "Zn 0.06 10.38 10.43", "O 3.24 7.15 10.38", "O 12.88 1.94 10.37", "Zn 9.58 10.33 10.36", "O 3.22 1.94 10.36", "O 6.45 1.90 10.35", "O 9.71 1.90 10.34", "O 9.65 7.12 10.16", "O 6.45 4.54 8.57", "O 3.22 9.74 8.57", "O 6.45 9.72 8.57", "O 12.89 9.73 8.56", "Zn 6.50 7.75 8.55", "O 0.01 4.56 8.55", "O 3.23 4.54 8.54", "O 9.67 4.50 8.51", "Zn 12.87 7.76 8.51", "O 9.69 9.75 8.49", "Zn 3.24 7.78 8.46", "Zn 6.44 2.58 8.45", "Zn 0.01 2.61 8.44", "Zn 3.23 2.58 8.44", "Zn 9.67 2.56 8.42", "Zn 9.67 7.78 8.37", "Zn 4.84 10.33 7.65", "Zn 4.85 5.17 7.64", "Zn 8.06 5.16 7.64", "Zn 11.28 5.16 7.64", "Zn 1.62 10.34 7.64", "Zn 1.62 5.18 7.63", "Zn 8.03 10.34 7.63", "Zn 11.31 10.37 7.61", "O 4.87 7.15 7.59", "O 1.60 7.15 7.59", "O 1.61 1.93 7.57", "O 11.31 1.94 7.56", "O 4.84 1.92 7.56", "O 8.05 1.92 7.56", "O 11.32 7.13 7.54", "O 8.04 7.12 7.53"]}, "run_times": ["r²SCAN+rVV10 relaxation of the starting surface in our DFT code, with other functionals' single points (128 atoms): 846 s on 16 vCPUs (AMD EPYC).", "r²SCAN+rVV10 relaxations of a gas in our DFT code, with other functionals' single points (2 atoms): 1,851 s on 8 vCPUs (AMD EPYC).", "relaxations with the treatment undone, on the learned potential PET-MAD-S (1.6): 25 s on 16 vCPUs (AMD EPYC).", "HSE06 single points in our DFT code, from r²SCAN+rVV10's states, 2 runs (128 to 130 atoms): 45 to 46 s each on one H200.", "basin hopping on the learned potentials PET-MAD-XS and PET-MAD-S (1.6), 2 runs (130 atoms): 1,665 to 1,804 s each on 16 vCPUs (AMD EPYC).", "r²SCAN+rVV10 relaxations of a coverage's candidates in our DFT code, with other functionals' single points (130 atoms): 1,968 s on 16 vCPUs (AMD EPYC).", "relaxations with a learned potential, and not DFT (130 atoms): 1 s on one shared H100.", "a look for atoms to remove, on the learned potential PET-MAD-S (1.6): 1 s on 16 vCPUs (AMD EPYC)."]}